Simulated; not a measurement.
{"formula": "Cs2ZnZr2F12·6H2O", "space_group": "P2_1/c", "property": "orbital make-up of the electronic states", "method": {"name": "r²SCAN, with Löwdin's projections of the states", "program": "our DFT code", "known_error": "In our tests on 61 crystals, our DFT code and VASP agreed within 0.05 eV on a centre and 1 point on a share nine times in ten, but another choice of orbitals often changes a share by 10 to 60% of itself, and typically moves a centre by 0.1 eV, or by 0.3 for an early metal's d and 0.7 for a metal's p."}, "notes": ["Our DFT code projects the states on free atoms' orbitals, made orthogonal by Löwdin's method, and our own script averages over energy, so counts and shares are approximate.", "A shell's centre is the mean energy of the middle 80% of its filled states, over all its element's atoms, and its marks are the means around their 10% and 90% points. Its count includes its share of the bonds, so a formally empty shell has one too.", "What a shell has below the lowest energy that is counted, as in the 2s bands of N, O and F, is left out, so its count can be short.", "In our tests against measurement (in arXiv:1505.05245 and arXiv:2007.11150), r²SCAN put the d states of Zn and Cd 1.6 to 3.2 eV too high.", "Energies are from the valence-band top, and states are counted down to −12 eV, or −17 for Cs 5p and Zn 3d. A shell may have gaps between its marks, so its centre is a mean and needn't be a level. Weight in a distant band can pull a mark far out, and the centre too.", "The shares of the highest filled and the lowest empty state are means over any states that are degenerate with them. Those within 0.3 eV can differ, since a flatter band nearby can outweigh that state.", "The rest of the states lies in shells that aren't named, such as most elements' outer s, or in no orbital, as between the atoms. Most metals' empty p shells aren't projected on, so their neighbours' counts and shares take in part of that weight.", "The empty d shell of Cs isn't projected on, so the other atoms' shares take in part of that weight.", "These states are calculated without spin–orbit coupling, which would split Cs 5p.", "The remaining notes are on the crystal's structure and ground state.", "The gap in r²SCAN is typically 20 to 30% too narrow, by our tests."], "structure": {"cell": {"a": 6.927, "b": 10.362, "c": 13.235, "beta": 115.96}, "sites": [["Cs", "4e", 0.4186, 0.2109, 0.4295], ["Zn", "2a", 0, 0, 0], ["Zr", "4e", 0.1734, 0.0157, 0.6501], ["O", "4e", 0.0753, 0.6211, 0.6389], ["O", "4e", 0.1538, 0.6212, 0.4299], ["O", "4e", 0.2872, 0.1047, 0.083], ["H", "4e", 0.0533, 0.6857, 0.3808], ["H", "4e", 0.1071, 0.5787, 0.7102], ["H", "4e", 0.1651, 0.6987, 0.6562], ["H", "4e", 0.2093, 0.5719, 0.3852], ["H", "4e", 0.2783, 0.1733, 0.1314], ["H", "4e", 0.4212, 0.0578, 0.1256], ["F", "4e", 0.0164, 0.6126, 0.0085], ["F", "4e", 0.0898, 0.007, 0.3232], ["F", "4e", 0.1664, 0.211, 0.686], ["F", "4e", 0.3028, 0.6636, 0.1997], ["F", "4e", 0.3396, 0.0242, 0.8243], ["F", "4e", 0.4228, 0.0525, 0.6188]], "relaxed_in": "r²SCAN", "starting_structure": "a measured one from the Crystallography Open Database"}, "values": {"filled_shells": {"Cs 5p": {"electrons_per_atom": 6.0, "centre_eV": -4.83, "lower_mark_eV": -5.0, "upper_mark_eV": -3.1}, "Zn 3d": {"electrons_per_atom": 10.0, "centre_eV": -2.93, "lower_mark_eV": -4.6, "upper_mark_eV": -0.7}, "Zr 4d": {"electrons_per_atom": 1.5, "centre_eV": -3.49, "lower_mark_eV": -4.5, "upper_mark_eV": -2.6}, "O 2p": {"electrons_per_atom": 5.1, "centre_eV": -3.32, "lower_mark_eV": -6.9, "upper_mark_eV": -0.4}, "H 1s": {"electrons_per_atom": 0.3, "centre_eV": -6.39, "lower_mark_eV": -7.2, "upper_mark_eV": -3.7}, "F 2p": {"electrons_per_atom": 5.6, "centre_eV": -2.37, "lower_mark_eV": -4.0, "upper_mark_eV": -1.4}}, "shares_within_0.3_eV_of_the_valence_band_top_percent": {"O 2p": 72, "Zn 3d": 23, "F 2p": 2, "the rest": 3}, "shares_within_0.3_eV_of_the_conduction_band_bottom_percent": {"Zr 4d": 82, "F 2p": 14, "H 1s": 1, "the rest": 3}, "shares_of_the_highest_filled_state_percent": {"O 2p": 76, "Zn 3d": 19, "F 2p": 3, "the rest": 2}, "shares_of_the_lowest_empty_state_percent": {"Zr 4d": 84, "F 2p": 11, "H 1s": 2, "the rest": 3}}, "ground_state": {"method": "r²SCAN", "program": "our DFT code", "energy_above_hull_meV_per_atom": 0, "magnetic_order": "none"}, "notes_on_the_results": {"notes": ["The highest energy at which Cs 5p holds most of the states is −4.81 eV, and the next band begins 0.15 eV above that."]}, "run_times": {"this_property": ["Our DFT code, r²SCAN single point with density of states (70 atoms, 36 k-points, 240-point k-mesh for the density of states): 4.0 min on 16 vCPUs (AMD EPYC)."]}}